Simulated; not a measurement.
{"formula": "Ca2Pt3Ga4Si", "space_group": "P-4m2", "property": "Bader charges", "method": {"name": "r²SCAN, with Bader's analysis of the density", "program": "our DFT code", "known_error": "In our tests on over 100 crystals, our DFT code's and VASP's mean charges of an element differed by 0.01 e in the median, and by about 0.3 e at most, in perchlorates, where our DFT code's match a calculation with all the electrons."}, "notes": ["Sites are numbered by element in the order of the structure's list, and are given only where an element's atoms differ by 0.05 e or more.", "A Bader charge is not an oxidation state: in a salt it's usually smaller, and in an alloy it also counts how the atoms share the space.", "Our own script averages the atoms' charges, and gives any maximum of the density on a bond between two like atoms of a non-metal or metalloid to those atoms.", "Electrons between the atoms, as in an electride, count as an atom's unless the density has a maximum there.", "The values leave out spin–orbit coupling."], "structure": {"cell": {"a": 4.125, "c": 10.906}, "sites": [["Ca", "2g", 0, 0.5, 0.2479], ["Pt", "1a", 0, 0, 0], ["Pt", "2g", 0, 0.5, 0.6341], ["Ga", "1c", 0.5, 0.5, 0.5], ["Ga", "1d", 0, 0, 0.5], ["Ga", "2g", 0, 0.5, 0.8624], ["Si", "1b", 0.5, 0.5, 0]], "relaxed_in": "r²SCAN", "starting_structure": "a calculated one from the Alexandria database"}, "values": {"mean_charges_e": {"Ca": 1.44, "Pt": -1.41, "Ga": 0.39, "Si": -0.2}, "charges_of_unlike_sites_e": {"Pt1": -1.18, "Pt2": -1.52, "Ga1": 0.57, "Ga2": 0.56, "Ga3": 0.21}, "mean_basin_volumes_Å3": {"Ca": 13.5, "Pt": 26.3, "Ga": 15.1, "Si": 19.0}}, "ground_state": {"method": "r²SCAN", "program": "our DFT code", "energy_above_hull_meV_per_atom": 86, "magnetic_order": "none"}, "run_times": {"this_property": ["Our DFT code, r²SCAN single point with Bader charges (10 atoms, 486 k-points): 35 s on 4 vCPUs (AMD EPYC)."]}}